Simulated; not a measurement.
{"formula": "Zr4BN3", "space_group": "Pm-3m", "property": "phonon-limited electrical resistivity", "method": {"name": "Harmonic phonons and their coupling to the electrons by linear response in r²SCAN, without spin–orbit coupling, and then the Boltzmann equation, whose result our own script scales to the converged plasma energy", "program": "dft", "known_error": "In our tests it gave 0.35 to 1.6 times the measured resistivities of 37 compounds, and typically 0.85 times."}, "notes": ["The mesh of phonons stands for a supercell 14 Å wide. The electrons' smearing of 0.4 eV, with which the phonons were calculated, can hide a weak charge-density wave. For the sums over the Fermi surface, the phonons and their coupling were interpolated onto a much denser mesh.", "The wire is a square one along an edge of the cubic cell, whose walls scatter every electron diffusely. Wires in other directions may differ: in our two tests on cubic metals, they gave up to 7% more in NiAl, and about twice as much in ReO₃.", "In our tests on 20 superconductors, λ in r²SCAN was typically 1.5 times the value inferred from experiment."], "caution": "Some of these results are doubtful; see the notes after them.", "values": {"resistivity_300K_microohm_cm": 24, "resistivity_rise_300K_percent_per_K": 0.44, "resistivity_77K_microohm_cm": 2.2, "resistivity_of_8nm_wire_along_best_of_three_axes_300K_microohm_cm": 36, "current_weighted_mean_free_path_300K_nm": 6.5, "drude_lifetime_300K_fs": 7.2, "electronic_thermal_conductivity_by_wiedemann_franz_300K_W_per_m_K": 31, "plasma_energy_eV": 5.4, "root_mean_square_fermi_speed_1e6_m_per_s": 0.69, "states_of_both_spins_at_fermi_level_per_eV_per_atom": 0.29, "electron_phonon_coupling_lambda": 0.61, "transport_electron_phonon_coupling": 0.74, "phonon_energy_below_which_half_of_the_transport_coupling_lies_meV": 28, "phonon_energy_below_which_half_of_the_resistivity_at_77K_lies_meV": 16}, "structure": {"cell": {"a": 4.657}, "sites": [["Zr", "1a", 0, 0, 0], ["Zr", "3c", 0, 0.5, 0.5], ["B", "1b", 0.5, 0.5, 0.5], ["N", "3d", 0.5, 0, 0]], "relaxed_in": "r²SCAN", "starting_structure": "a calculated one from the Materials Project"}, "ground_state": {"method": "r²SCAN", "program": "dft", "energy_above_hull_meV_per_atom": 21, "magnetic_order": "none"}, "notes_on_the_results": {"notes": ["In μΩ cm, the resistivity is 1207 times the transport coupling, λ_tr, over the square of the plasma energy in eV, times 0.84 for how fully 300 K excites the phonons, and times 0.91 for the rest: the current favours the states that scatter least, and the bands change within kT of the Fermi level. The rise with temperature and the value at 77 K are by Ziman's formula, which at 77 K lay 10 to 80% above the full Boltzmann equation in our tests.", "The mean free path isn't scaled to the converged plasma energy, and its convergence with the mesh for the Fermi surface wasn't checked. With an eighth of the points on the mesh for the Fermi surface, the resistivity comes out 7% lower, and the wire's differs by 1%. That is usually mostly the coarser mesh's own error, and no error bar. The full mesh's density of states is within 3% of the converged one. The phonons' own mesh wasn't refined. The phonons were calculated directly at none of the wavevectors that would double the primitive cell, so an instability there could be missed."]}, "run_times": {"this_property": ["r²SCAN single point, 2 runs (8 atoms): 4 s (5×5×5 k-mesh) and 6 s (864 k-points) on 4 vCPUs (Intel Xeon).", "r²SCAN relaxation (8 atoms, 500 k-points, 2 steps): 4 s on 4 vCPUs (AMD EPYC 9R45).", "r²SCAN DFPT electron–phonon coupling with its ground state, Boltzmann resistivity and Eliashberg equations (8 atoms, 6×6×6 k-mesh, 3×3×3 q-mesh, 18×18×18 fine k- and q-mesh): 21 min on 16 vCPUs (AMD EPYC).", "Together these used 5.6 vCPU-hours."]}}